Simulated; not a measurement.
{"formula": "La6GaSn2", "space_group": "P-62m", "property": "Bader charges", "method": {"name": "r²SCAN, with Bader's analysis of the density", "program": "our DFT code", "known_error": "In our tests on over 100 crystals, our DFT code's and VASP's mean charges of an element differed by 0.01 e in the median, and by about 0.3 e at most, in perchlorates, where our DFT code's match a calculation with all the electrons."}, "notes": ["Sites are numbered by element in the order of the structure's list, and are given only where an element's atoms differ by 0.05 e or more.", "A Bader charge is not an oxidation state: in a salt it's usually smaller, and in an alloy it also counts how the atoms share the space.", "Our own script averages the atoms' charges, and gives any maximum of the density on a bond between two like atoms of a non-metal or metalloid to those atoms.", "Electrons between the atoms, as in an electride, count as an atom's unless the density has a maximum there.", "The values leave out spin–orbit coupling.", "The remaining notes are on the crystal's structure and ground state.", "r²SCAN can give a metal moments that are too large, or that the real one lacks, and can choose the wrong order."], "values": {"mean_charges_e": {"La": 0.97, "Ga": -1.95, "Sn": -1.94}, "charges_of_unlike_sites_e": {"La1": 1.06, "La2": 0.88}, "mean_basin_volumes_Å3": {"La": 29.8, "Ga": 35.4, "Sn": 44.0}}, "structure": {"cell": {"a": 8.704, "c": 4.603}, "sites": [["La", "3f", 0.4133, 0, 0], ["La", "3g", 0.7538, 0, 0.5], ["Ga", "1a", 0, 0, 0], ["Sn", "2d", "1/3", "2/3", 0.5]], "relaxed_in": "r²SCAN", "starting_structure": "a calculated one from the Alexandria database"}, "ground_state": {"method": "r²SCAN", "program": "our DFT code", "energy_above_hull_meV_per_atom": 0, "magnetic_order": "ferromagnetic"}, "notes_on_the_results": {"notes": ["The remaining notes are on the crystal's structure and ground state.", "The crystal's relaxation began in space group Amm2 with 9 atoms in the primitive cell, and ended within 0.03 Å of the higher symmetry of space group P-62m."]}, "run_times": {"this_property": ["Our DFT code, r²SCAN single point with Bader charges (9 atoms, 288 k-points, spin-polarised): 76 s on 16 vCPUs (AMD EPYC)."]}}